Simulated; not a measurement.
{"formula": "C10H19N2O4P", "space_group": "P2_1", "property": "band gap", "method": {"name": "HSE06, without phonons or spin–orbit coupling, but for the values that name the coupling", "program": "dft", "known_error": "In our tests on crystals of molecules or rare-gas atoms, HSE06's gap was 2 to 4.6 eV narrower than our G₀W₀'s and 3.8 narrower than one measured band gap, though 0.3 above one edge of absorption."}, "notes": ["Coordinates of k are in the reciprocal axes of the conventional cell."], "structure": {"cell": {"a": 10.233, "b": 5.968, "c": 10.627, "beta": 103.05}, "sites": [["C", "2a", 0.0003, 0, 0.3547], ["C", "2a", 0.044, 0.2244, 0.31], ["C", "2a", 0.0526, 0.2119, 0.1673], ["C", "2a", 0.0942, 0.4357, 0.1227], ["C", "2a", 0.1766, 0.2994, 0.3957], ["C", "2a", 0.324, 0.7939, 0.6506], ["C", "2a", 0.3915, 0.5702, 0.6931], ["C", "2a", 0.4636, 0.8615, 0.1218], ["C", "2a", 0.4733, 0.5848, 0.8335], ["C", "2a", 0.4772, 0.4921, 0.6017], ["H", "2a", 0.0124, 0.5138, 0.5463], ["H", "2a", 0.033, 0.8504, 0.6866], ["H", "2a", 0.0474, 0.6726, 0.8918], ["H", "2a", 0.0941, 0.4426, 0.707], ["H", "2a", 0.0756, 0.8708, 0.3528], ["H", "2a", 0.1299, 0.8891, 0.1408], ["H", "2a", 0.1723, 0.298, 0.4973], ["H", "2a", 0.2037, 0.4687, 0.3715], ["H", "2a", 0.2366, 0.1514, 0.9359], ["H", "2a", 0.2563, 0.1853, 0.3843], ["H", "2a", 0.2561, 0.7787, 0.5555], ["H", "2a", 0.2666, 0.8542, 0.7189], ["H", "2a", 0.3144, 0.4437, 0.6951], ["H", "2a", 0.3984, 0.9223, 0.6439], ["H", "2a", 0.4042, 0.6257, 0.8957], ["H", "2a", 0.4367, 0.4071, 0.1439], ["H", "2a", 0.4172, 0.4792, 0.5032], ["H", "2a", 0.4427, 0.1121, 0.3987], ["H", "2a", 0.4776, 0.8281, 0.3711], ["P", "2a", 0.267, 0.1491, 0.0705], ["O", "2a", 0.0385, 0.6125, 0.1337], ["O", "2a", 0.2003, 0.4202, 0.0722], ["O", "2a", 0.3339, 0.8781, 0.0708], ["O", "2a", 0.4761, 0.1843, 0.8676], ["N", "2a", 0.1522, 0.0556, 0.143], ["N", "2a", 0.4153, 0.2406, 0.1466]], "relaxed_in": "r²SCAN+rVV10", "starting_structure": "a measured one from the Crystallography Open Database"}, "values": {"band_gap_eV": 6.39, "gap_type": "indirect", "valence_top_at": "zone-boundary point k = (0, 0.5, 0)", "conduction_bottom_at": "zone-boundary point k = (0.5, 0, 0)", "least_direct_gap_eV": 6.42, "least_direct_gap_at": "Γ", "band_gap_with_spin_orbit_eV": 6.39}, "ground_state": {"method": "r²SCAN+rVV10", "program": "dft", "energy_above_hull_meV_per_atom": 173, "band_gap_eV": 5.17, "magnetic_order": "none"}, "notes_on_the_results": {"notes": ["Spin–orbit coupling doesn't change the gap in r²SCAN on this structure, and so is taken not to change HSE06's.", "The remaining notes are on the crystal's structure and ground state.", "Its volume ends 8% smaller than in the measured structure from which it began. The calculation leaves out thermal and zero-point expansion."]}, "run_times": {"this_property": ["HSE06 single point with band energies (72 atoms, 12 k-points, bands at 7 k-points): 53 s on 16 vCPUs (AMD EPYC).", "r²SCAN single point, 2 runs (72 atoms): 10 s (18 k-points) and 29 s (72 k-points) on 16 vCPUs.", "r²SCAN single point with band energies, 3 runs (72 atoms, 18 k-points): from 17 s (bands at 8 k-points) to 35 s (bands at 22 k-points) on 16 vCPUs, summing to 71 s.", "r²SCAN+SOC single point with band energies (72 atoms, 18 k-points, with a search for the band edges over many further k-points): 3.1 min on 16 vCPUs (Intel Xeon).", "Together these used 94 vCPU-minutes.", "Of these, the runs added for a study of the band edges with spin–orbit coupling (methods run: r²SCAN, r²SCAN+SOC) used 80 vCPU-minutes.", "A calculation may also rest on runs that weren't added for it."]}}